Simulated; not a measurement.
{"formula": "IrInGe", "space_group": "P4/nmm", "property": "electric field gradients and quadrupole couplings", "method": {"name": "r²SCAN", "program": "dft", "known_error": "These runs use's own PAW data, which differ from the ground state's."}, "notes": ["The gradients are for atoms at rest. Vzz is the tensor's principal value of largest size. A coupling is the size of eQVzz/h, for the isotope's tabulated quadrupole moment Q (Stone, IAEA, INDC(NDS)-0833, 2021).", "Spin–orbit coupling is left out, which can move the gradients at and beside Ir and In. In our tests it moved some heavy elements' by next to nothing, and Bi's in Bi₂Se₃ by over half."], "caution": "Some of these results are doubtful; see the notes after them.", "structure": {"origin_choice": 2, "cell": {"a": 4.337, "c": 6.107}, "sites": [["Ir", "2c", 0.25, 0.25, 0.2957], ["In", "2a", 0.75, 0.25, 0], ["Ge", "2b", 0.75, 0.25, 0.5]], "relaxed_in": "r²SCAN", "starting_structure": "a guess, made by putting other elements into another crystal's structure, and relaxing or resizing it with learned potentials"}, "values": {"sites": {"Ir": {"Vzz_1e21_V_per_m2": 1.6, "asymmetry": 0.0, "Vzz_axis": "along c", "isotope": "191Ir", "quadrupole_coupling_size_MHz": 31.6, "highest_NQR_line_MHz": 15.8}, "In": {"Vzz_1e21_V_per_m2": -2.1, "asymmetry": 0.0, "isotope": "115In", "quadrupole_coupling_size_MHz": 39.2, "highest_NQR_line_MHz": 6.53}, "Ge": {"Vzz_1e21_V_per_m2": 2.24, "asymmetry": 0.0, "isotope": "73Ge", "quadrupole_coupling_size_MHz": 10.6, "highest_NQR_line_MHz": 1.77}}}, "ground_state": {"method": "r²SCAN", "program": "dft", "energy_above_hull_meV_per_atom": 30, "magnetic_order": "none"}, "notes_on_the_results": {"notes": ["At Ir, a coarser mesh of k-points changes the gradient by 13%.", "By Löwdin's projections in the DFT code, Ir's d orbitals hold 8.18 electrons, and dxy + dx²−y² − (dxz + dyz)/2 − dz² is −0.06, with z along the axis of Vzz. These counts move charge from anions to cations, so they compare only between sites with like neighbours, and to about 0.03 electron. A positive imbalance makes Vzz more positive, but uneven p orbitals, which aren't counted, often outweigh it.", "The gradient at Ir is less sure than the known error says.", "At In and Ge, a coarser mesh of k-points may change the gradient by up to a quarter, or by 0.04 × 10²¹ V/m² where it is small."]}, "run_times": {"this_property": ["r²SCAN single point with electric field gradients (6 atoms, 3,528 k-points): 61 s on 4 vCPUs (Intel Xeon).", "r²SCAN single point with electric field gradients on a coarser k-mesh as a check (6 atoms, 1,694 k-points): 14 s on 4 vCPUs (Intel Xeon).", "r²SCAN single point (6 atoms, 768 k-points): 13 s on 4 vCPUs (AMD EPYC).", "Together these used 5.9 vCPU-minutes."]}}